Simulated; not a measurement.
{"formula": "Ca2BiSbO6", "space_group": "R3", "property": "band gap", "method": {"name": "HSE06, without phonons or spin–orbit coupling, but for the values that name the coupling", "program": "dft", "known_error": "In our tests on 56 compounds of Tl, Pb or Bi, HSE06 without spin–orbit coupling missed the measured gap by 0.5 eV on average, and was usually too wide."}, "notes": ["The change that spin–orbit coupling makes to the gap is from HSE06 made self-consistent with it.", "In our tests on 16 gaps under 4 eV, HSE06 with the coupling was 0.2 eV narrower than measured on average, and it can be 1 eV narrower in an ionic crystal.", "Coordinates of k are in the reciprocal axes of the conventional cell."], "values": {"band_gap_eV": 3.64, "gap_type": "indirect", "valence_top_at": "zone-boundary point k = (0, 0.5, 1)", "conduction_bottom_at": "zone-boundary point k = (0.5, 0, 0.5)", "least_direct_gap_eV": 3.94, "least_direct_gap_at": "zone-boundary point k = (0, 0, 1.5)", "band_gap_with_spin_orbit_eV": 3.31, "least_direct_gap_with_spin_orbit_eV": 3.67}, "structure": {"cell": {"a": 5.733, "c": 14.983}, "sites": [["Ca", "3a", 0, 0, 0], ["Ca", "3a", 0, 0, 0.4904], ["Bi", "3a", 0, 0, 0.2196], ["Sb", "3a", 0, 0, 0.7064], ["O", "9b", 0.0155, 0.3912, 0.4386], ["O", "9b", 0.0721, 0.6899, 0.2853]], "relaxed_in": "r²SCAN", "starting_structure": "a calculated one from the Alexandria database"}, "ground_state": {"method": "r²SCAN", "program": "dft", "energy_above_hull_meV_per_atom": 43, "band_gap_eV": 2.99, "band_gap_with_spin_orbit_eV": 2.69, "magnetic_order": "none"}, "run_times": {"this_property": ["HSE06 single point (10 atoms, 4×4×4 k-mesh): 15 s on 16 vCPUs (AMD EPYC).", "HSE06 single point with band energies (10 atoms, 3×3×3 k-mesh, bands at 5 k-points): 15 s on 16 vCPUs (AMD EPYC).", "HSE06+SOC single point with band energies (10 atoms, 3×3×3 k-mesh, bands at 5 k-points): 1.8 min on 16 vCPUs (AMD EPYC).", "Together these used 37 vCPU-minutes."]}}